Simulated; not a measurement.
{"film": "amorphous In–Ga–Zn oxide (In:Ga:Zn = 1:2:1)", "defect": "one added H", "series": "Added H atoms in amorphous In–Ga–Zn oxide (In:Ga:Zn = 1:2:1), from site to site", "method": "Plane-wave PAW DFT in our DFT code, at the one k-point (¼, ¼, ¼) and at the film's own fixed lattice. r²SCAN found the structures, with the middle of a smooth cutoff at 330 eV in the searches and then at 540 eV. HSE06, DD-PBE0 and HISS are single points at those structures, at 510 eV. DD-PBE0 has 1/ε∞ = 0.287 of exact exchange, by the film's calculated ε∞, and HISS is a double range-separated hybrid. An even number of electrons was relaxed without spin, and then tested for a lower magnetic state in r²SCAN, but in the hybrids only at saddles with a narrow gap. \"HSE06, relaxed\" is no single point, but has each structure converged again in HSE06. At each charge DFT relaxed starting structures about the site, and for a full shell that stayed there a learned potential proposed more. The lowest form at the site was taken, which needn't be the lowest in the cell. Where hops were searched, it then settled, step by step, into any lower minimum that it reaches with its electrons kept, either over less than 0.2 eV or, if that minimum is no hop away, by a way no higher than its lowest hop. Values are for the settled form unless they say otherwise. H was searched throughout one sphere, of radius 3.5 Å about an O, so its forms lie at different places. At +1 it's a hydroxyl. At −1 it was searched as H⁻ on metal, and separately as a hydroxyl beside two electrons that metals trap within 4.2 Å of the H, and a level takes the lower of those in each method unless it says otherwise. That second search mostly began by drawing two metals together as the O between them made way. It had no learned potential, hops or settling, so how fast its form arises is unknown, and charge 0 wasn't started from it. A formation energy has the Fermi level at the conduction edge, counts O from ½O₂ and H from ½H₂ at rest, and has Kumagai and Oba's correction for a charge's images. A level (q/q′) is the Fermi level at which those charges tie. Levels are counted from the same method's conduction edge in the perfect cell, with its atoms at rest, so a negative one is in the gap and a positive one in the band. That edge is at Γ, from a 2×2×2 mesh. Electrons that spread over more than a quarter of the atoms are the band's, and give no value. Atoms' shares and charges, lengths and harmonic wavenumbers are r²SCAN's. A free energy adds the ideal gas and three modes for each atom that comes or goes, and no other change in the film's vibrations or edges. To see whether the glass itself had relaxed, each full shell's form was undone, with any missing O put back in the best of up to 25 holes. A form one hop away wasn't, and may include such a gain. It's the end of one of the lowest few hops, and others may end lower. In, Ga and Zn count as bonded to O within 2.65, 2.35 and 2.5 Å, and to H within 2.45, 2.2 and 2.25. A bond to O is broken or made if it passes that by 0.15 Å on both sides. Coordinates are in Å from the O, the vacant site, the H or the middle of two H.", "film's_making": "The film is modelled by 8 cubic, periodic and stoichiometric cells of 171 atoms, with no surface and no hydrogen of their own. A learned potential cooled each from a melt, at 10 K/ps from 1,900 to 700 K, at no pressure. r²SCAN relaxed the cells to zero pressure, though a cube keeps a shear stress of about 1 GPa, and aged them: it put a vacancy (neutral, and +2) or a proton at each O, or a hydride beside each metal atom, relaxed, undid that and relaxed again, and kept any form that was over 0.04 eV lower with no O–O or metal–metal bond. A wider search can still find lower ones. A sputtered or ALD film isn't made so, and its structure may differ.", "known_errors": "At 34 sites r²SCAN's search was repeated with twice the effort and another seed. Of their 60 forms, 49 kept their energy within 0.05 eV. Seven came out lower, by up to 0.4 eV (about 30% of r²SCAN's gap), and four higher, by up to 0.75. Forms in five compositions were relaxed again in cells eight times as large, in r²SCAN at the lower cutoff and with no new search. Some bare vacancies then gave their electrons to the band, and fell by 0.4 to 1.5 eV (30% of r²SCAN's gap or more), so the small cell can hold forms that a film wouldn't. They were all three neutral ones whose filled level lay within 0.3 eV of the conduction edge, three of 13 from there to 0.7, and seven of nine at +1 within 0.6, but none of 13 deeper forms. With electrons kept at the defect, 39 levels moved by 0.05 eV (root mean square; 4% of that gap), and 81 formation energies by 0.06, but 20 others, in which more than five atoms move over 0.5 Å, by 0.18 (15%). At the same structures, 16 r²SCAN levels differed in VASP by 0.04 eV, and 40 formation energies by 0.07 (root mean squares; 3 and 5% of the gap). From each method's conduction edge, 29 levels lay on average 0.57 eV higher in r²SCAN than in the RPA with G₀W₀'s edge, and 0.40 higher in HSE06 (19 and 14% of G₀W₀'s gap). DD-PBE0's and HISS's differed from the RPA's by 2 and 5% of it (root mean squares), though their gaps are 17% wider. Those tests were made before the hydroxyl was searched at −1. With about twice the starts its energy stayed within 0.05 eV at 17 of 24 sites, fell at six, by up to 0.3 eV (about 25% of r²SCAN's gap), and rose at one, by 0.4. A site then also starts from the whole cell's other minima, which lowered about one in eight, by a median of 0.3 eV and up to 1.2. Others may be missed by as much. In cells eight times as large, 20 forms with two electrons trapped beside one H were relaxed again too. Five of the nine whose filled level lay over r²SCAN's conduction edge or within 0.3 eV of it gave them to the band, but none of 11 deeper ones. With their electrons kept, their levels moved by 0.05 eV (root mean square; 3% of r²SCAN's gap). With the hydroxyl, 13 r²SCAN levels differed in VASP by 0.02 eV (2% of the gap), and 11 lay on average 0.57 eV over the RPA's, HSE06's 0.36 over, DD-PBE0's 0.04 under and HISS's 0.06 over (19, 12, 1 and 2% of G₀W₀'s gap). The correction for images puts its whole charge at the H, which by a model of two point charges lowers its level by about 0.02 eV.", "lab_check": "We found no measured thermodynamic level or formation energy of this defect in an amorphous film, so those and their trends with composition are unchecked. r²SCAN and HSE06 make H a shallow donor in crystalline ZnO, In₂O₃ and β-Ga₂O₃, as H or muonium is observed to be, while DD-PBE0 and HISS put its (+1/−1) level 0.3 eV under β-Ga₂O₃'s conduction edge. In dense amorphous InGaZnO₄ each method makes the lowest H⁺ stabler than the lowest H⁻ up to the conduction edge, in all eight cells, and in HSE06 no neutral atom was stable at any of 58 sites, as measured carriers and muons imply. A hydroxyl beside two trapped electrons, which was searched after that check, is stabler than the cell's lowest H⁺ at the edge in one of them in DD-PBE0 and HISS, and in none in r²SCAN or HSE06. With no bar set, H⁻'s filled level there (at the 50 or so sites where it stood out from the valence band) was on average 27% shallower in HSE06 than a measured state that grows with H but may be OH's, and 3 to 6% deeper in HISS and DD-PBE0. Five of hydrogen's harmonic wavenumbers in crystalline ZnO and In₂O₃ were 5.3% from measured ones in r²SCAN (root mean square, with the stretches' anharmonicity taken out), which just misses our bar of 5%. HSE06's gap of amorphous InGaZnO₄ is 21% under measured ones, and DD-PBE0's and HISS's are 8 to 9% over.", "cell": {"atoms": "In18 Ga36 Zn18 O99", "side_Å": 12.86, "film's_density_g/cm³": 5.66}, "site": "cell 1, site 142, an O that was chosen at random, apart from its cell's others", "cell's_gap_eV": {"r²SCAN": 1.49, "HSE06": 2.67, "DD-PBE0": 3.74, "HISS": 3.58, "HSE06, relaxed": 2.74}, "calculated_static_permittivity_in_the_correction": 12.2, "charges": [{"charge": "+1", "starting_structures": "61, of which 10 went to another place or bonding", "hydrogen_is": "a hydroxyl", "hydrogen": [{"nearest_O_Å": 0.978, "next_O_Å": 1.95, "between_those_O_Å": 2.89, "nearest_O's_metals": "Zn at 2.02 Å (5 O), Zn at 2.19 Å (4 O), In at 2.21 Å (5 O)", "Bader_charge_e": 0.6}], "from_the_chosen_site_Å": 2.72, "film's_change": {"furthest_move": "O by 1.40 Å", "move_over_0.5_Å": "8 O, 1 Ga and 1 Zn", "bonds_broken": "5 Ga–O and 4 Zn–O", "bonds_made": "1 Ga–O and 4 Zn–O"}, "atoms_within_3.5_Å_xyz": "H 0.00 0.00 0.00; O -0.76 0.37 0.48; O 1.47 -1.21 -0.44; Zn -1.78 0.91 -1.18; O -0.13 1.27 -2.04; Ga 0.99 -1.92 1.22; In -0.19 1.19 2.45; Zn -2.10 -1.07 1.45; O 1.20 -0.49 2.46; O -0.72 -2.32 1.49; Ga 1.29 2.27 -1.51; O 2.55 1.86 -0.14; In 3.21 -0.06 0.14; Ga 1.26 -2.15 -2.12; O 0.49 2.99 1.63; O -2.28 0.53 2.57; O -2.75 -0.64 -2.04", "H's_wavenumbers_cm⁻¹": [3482, 1055, 838], "formation_energy_eV": {"r²SCAN": -0.55, "HSE06": -0.47, "DD-PBE0": -0.08, "HISS": -0.42, "HSE06, relaxed": -0.42}, "of_which_the_images'_correction_in_r²SCAN_eV": 0.08}, {"charge": "0", "searched_without": "any start from the hydroxyl beside trapped electrons, which with one electron may be a form too, and the lowest", "starting_structures": "2, of which 1 trapped their charge elsewhere in the film and 1 gave electrons to the conduction band", "no_form": "r²SCAN found none here, and the hybrids weren't tried."}, {"charge": "−1", "searched_as": "H⁻ on metal", "starting_structures": "45, of which 13 went to another place or bonding and 2 gave electrons to the conduction band", "hydrogen_is": "H on metal", "hydrogen": [{"nearest_O_Å": 2.568, "its_metals": "Ga at 1.60 Å (4 O)", "Bader_charge_e": -0.46}], "from_the_chosen_site_Å": 2.07, "film's_change": {"furthest_move": "O by 0.58 Å", "move_over_0.5_Å": "1 O", "bonds_made": "1 In–O"}, "atoms_within_3.5_Å_xyz": "H 0.00 0.00 0.00; Ga 1.07 1.16 -0.30; Ga -1.34 -0.79 1.87; O 2.20 0.47 1.23; O -0.17 1.81 -1.83; Ga 1.88 -1.31 1.35; O 0.28 -1.69 2.11; O -1.34 1.03 2.20; Ga -0.63 0.18 -2.71; O -2.41 -1.32 0.52; O 2.18 0.80 -1.76; O 2.05 -2.08 -0.32; O 0.27 -1.46 -2.69; O 1.11 2.84 0.44; O -2.31 -0.16 -2.24; Zn 0.57 -3.01 -1.37", "H's_wavenumbers_cm⁻¹": [1720, 868, 623], "highest_filled_Kohn–Sham_level_with_over_8%_on_H,_where_near_or_over_the_valence_edge_eV": {"HSE06": -2.66, "DD-PBE0": -3.71, "HISS": -3.56, "HSE06, relaxed": -2.69}, "formation_energy_eV": {"r²SCAN": 0.6, "HSE06": 0.45, "DD-PBE0": -0.02, "HISS": 0.04, "HSE06, relaxed": 0.41}, "of_which_the_images'_correction_in_r²SCAN_eV": 0.12, "to_add_for_a_free_energy_eV": {"for its H, against 0.05 bar of H₂": {"100 °C": 0.31, "250 °C": 0.43}}}, {"charge": "−1", "searched_as": "a hydroxyl beside two trapped electrons", "starting_structures": "99, of which 10 went to another place or bonding, 18 gave electrons to the conduction band and 5 trapped their charge elsewhere in the film", "hydrogen_is": "a hydroxyl", "hydrogen": [{"nearest_O_Å": 1.006, "next_O_Å": 1.55, "between_those_O_Å": 2.5, "nearest_O's_metals": "Ga at 1.86 Å (5 O), In at 2.14 Å (6 O), In at 2.61 Å (4 O)", "Bader_charge_e": 0.62}], "trapped_electrons": {"of_the_highest_filled_level": "In with 4 O has 26% (and gains 0.84 e), Zn with 4 O has 15% (and gains 0.29 e)", "closest_of_those_metals": "In–Zn at 2.66 Å, against 3.46 in the perfect film"}, "from_the_chosen_site_Å": 3.17, "film's_change": {"furthest_move": "O by 2.94 Å", "move_over_0.5_Å": "6 O, 1 Ga and 1 In", "bonds_broken": "2 In–O, 2 Ga–O and 4 Zn–O", "bonds_made": "1 In–O, 4 Ga–O and 1 Zn–O"}, "atoms_within_3.5_Å_xyz": "H 0.00 0.00 0.00; O -0.15 -0.50 0.86; O 0.04 0.15 -1.55; Ga 1.22 0.08 1.98; O 2.29 0.48 0.26; In -0.29 -2.03 -1.25; Ga 1.81 0.56 -1.77; Zn -1.43 1.30 -1.75; In -2.27 -0.69 1.14; O -2.82 0.84 -0.24; O -2.30 -1.91 -0.54; O 0.92 1.84 2.47; O -2.11 1.16 2.34", "H's_wavenumbers_cm⁻¹": [2882, 1255, 1055], "trapped_electrons'_Kohn–Sham_level_eV": {"r²SCAN": -0.84, "HSE06": -1.49, "DD-PBE0": -2.43, "HISS": -2.03, "HSE06, relaxed": -1.56}, "formation_energy_eV": {"r²SCAN": 0.48, "HSE06": 0.31, "DD-PBE0": -0.1, "HISS": 0.16, "HSE06, relaxed": 0.27}, "of_which_the_images'_correction_in_r²SCAN_eV": 0.06, "relaxed_at_+1,_in_r²SCAN_at_the_lower_cutoff": {"over_the_form_given_at_+1_eV": 1.74, "film's_furthest_atom_from_its_first_place_Å": 2.95}}], "level_(+1/−1)_from_the_conduction_edge_eV": {"r²SCAN": 0.52, "HSE06": 0.39, "DD-PBE0": -0.01, "HISS": 0.23, "HSE06, relaxed": 0.35}, "that_level_with_each_form_at_−1_eV": {"searched as H⁻ on metal": {"r²SCAN": 0.58, "HSE06": 0.46, "DD-PBE0": 0.03, "HISS": 0.23, "HSE06, relaxed": 0.42}, "searched as a hydroxyl beside two trapped electrons": {"r²SCAN": 0.52, "HSE06": 0.39, "DD-PBE0": -0.01, "HISS": 0.29, "HSE06, relaxed": 0.35}}, "stable_charge_at_the_conduction_edge,_before_any_hop": {"r²SCAN": "+1", "HSE06": "+1", "DD-PBE0": "−1", "HISS": "+1", "HSE06, relaxed": "+1"}, "those_methods_agree_on_it": false, "repeats": [{"method": "Exact exchange with RPA correlation in our DFT code, on r²SCAN's orbitals, with a screening cutoff of 200 eV and at the same k-point and structures. The program warns of so coarse a mesh, but in one InGaZnO₄ cell a 2×2×2 one moved a level and two barriers by under 0.01 eV (about 1% of a barrier). The gap and the edge are G₀W₀'s, on r²SCAN, with a 2×2×2 mesh and a screening cutoff of 100 eV, and the images' correction is r²SCAN's.", "cell's_gap_eV": 3.28, "level_(+1/−1)_with_the_first_form_at_−1,_from_the_conduction_edge_eV": -0.07}], "notes": ["At charge +1, the film doesn't go back once the defect is undone, but in r²SCAN stays 0.48 eV over where it began.", "In the second form at −1, the film doesn't go back once the defect is undone, but in r²SCAN stays 1.38 eV over where it began."], "note_on_the_runs": "A run of rough relaxations has up to four, with the time of all and the steps of the longest.", "run_times": ["rough r²SCAN relaxations of a search, in our DFT code, 34 runs (171 to 172 atoms): 47 to 567 s each on 8 vCPUs (AMD EPYC).", "relaxations with a learned potential, and not DFT, 2 runs (172 atoms): 6 s each on one shared H100.", "r²SCAN relaxation and single point, in our DFT code, 5 runs (171 to 172 atoms): 173 to 691 s each on 8 vCPUs (AMD EPYC, Intel Xeon).", "single points in HSE06, DD-PBE0, HISS, with the search for lower states, in our DFT code, 3 runs (171 to 172 atoms): 40 to 52 s each on one H200.", "HSE06 relaxation and single point, in our DFT code, 3 runs (171 to 172 atoms): 20 to 36 s each on one H200.", "r²SCAN force constants by finite differences, in our DFT code, 3 runs (172 atoms): 245 to 1,286 s each on 8 vCPUs (AMD EPYC, Intel Xeon).", "the molecule H₂ in each method, in our DFT code (2 atoms): 43 s on one H200.", "rough r²SCAN relaxations of a search, in our DFT code, 27 runs (171 to 172 atoms): 224 to 3,195 s each on 4 vCPUs (AMD EPYC, Intel Xeon).", "single points in HSE06, DD-PBE0, HISS, with the search for lower states, in our DFT code (172 atoms): 54 s on one H100.", "HSE06 relaxation and single point, in our DFT code (172 atoms): 28 s on one H100.", "single point with r²SCAN, then GW, in our DFT code (171 atoms): 36 s on one H200.", "single point with r²SCAN, then the RPA, in our DFT code, 2 runs (172 atoms): 87 to 88 s each on one H200.", "r²SCAN relaxation and single point, in our DFT code (171 atoms): 17 s on one H200.", "single points in r²SCAN, HSE06, DD-PBE0, HISS, with the search for lower states, in our DFT code (171 atoms): 133 s on one H200.", "single points in HSE06, with the search for lower states, in our DFT code (171 atoms): 36 s on one H200."]}